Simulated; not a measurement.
{"film": "amorphous In–Ga–Sn–Zn oxide (In:Ga:Sn:Zn = 2:1:1:2)", "defect": "an oxygen vacancy", "series": "Oxygen vacancies in amorphous In–Ga–Sn–Zn oxide (In:Ga:Sn:Zn = 2:1:1:2), from site to site", "method": "Plane-wave PAW DFT in our DFT code, at the one k-point (¼, ¼, ¼) and at the film's own fixed lattice. r²SCAN found the structures, with the middle of a smooth cutoff at 330 eV in the searches and then at 540 eV. HSE06, DD-PBE0 and HISS are single points at those structures, at 510 eV. DD-PBE0 has 1/ε∞ = 0.259 of exact exchange, by the film's calculated ε∞, and HISS is a double range-separated hybrid. An even number of electrons was relaxed without spin, and then tested for a lower magnetic state in r²SCAN, but in the hybrids only at saddles with a narrow gap. \"HSE06, relaxed\" is no single point, but has each structure converged again in HSE06. At each charge DFT relaxed starting structures about the site, and for a full shell that stayed there a learned potential proposed more. The lowest form at the site was taken, which needn't be the lowest in the cell. Where hops were searched, it then settled, step by step, into any lower minimum that it reaches with its electrons kept, either over less than 0.2 eV or, if that minimum is no hop away, by a way no higher than its lowest hop. Values are for the settled form unless they say otherwise. A vacancy lies at that O site of the perfect film which is left over when all O are matched to those by the least movement, so it can move while trapped electrons stay on some of the same metals. An ionised one often settles at another site, and its main level then includes that move. Annealing, which wasn't done, would let an ionised one find lower sites and the glass close up further about it, and so raise its levels. Where no other start held two electrons, some moved metals or an O by 1 to 3 Å to make room for them, and how fast such a form arises is unknown. A formation energy has the Fermi level at the conduction edge, counts O from ½O₂ and H from ½H₂ at rest, and has Kumagai and Oba's correction for a charge's images. A level (q/q′) is the Fermi level at which those charges tie. Levels are counted from the same method's conduction edge in the perfect cell, with its atoms at rest, so a negative one is in the gap and a positive one in the band. That edge is at Γ, from a 2×2×2 mesh. Electrons that spread over more than a quarter of the atoms are the band's, and give no value. Atoms' shares and charges, lengths and harmonic wavenumbers are r²SCAN's. A free energy adds the ideal gas and three modes for each atom that comes or goes, and no other change in the film's vibrations or edges. To see whether the glass itself had relaxed, each full shell's form was undone, with any missing O put back in the best of up to 25 holes. A form one hop away wasn't, and may include such a gain. It's the end of one of the lowest few hops, and others may end lower. A metal counts as bonded to O and to H within 2.65 and 2.45 Å for In, 2.35 and 2.2 Å for Ga, 2.6 and 2.35 Å for Sn and 2.5 and 2.25 Å for Zn. A bond to O is broken or made if it passes that by 0.15 Å on both sides. Coordinates are in Å from the O, the vacant site, the H or the middle of two H.", "film's_making": "The film is modelled by 6 cubic and periodic cells of 145 atoms, with no surface and no hydrogen of their own. They're fully oxidised (In at +3, Ga at +3, Sn at +4, Zn at +2), so no cation dopes them, and they have no carriers. A learned potential cooled each from a melt, at 30 K/ps from 1,900 to 700 K, at no pressure. Its cations began mixed at random, and cells so small can't show whether they would separate. 1 more of this film's cells was dropped for beginning to crystallise. r²SCAN relaxed the cells to zero pressure, though a cube keeps a shear stress, mostly of 1 to 2 GPa, and aged them: it put a vacancy (neutral, and +2) or a proton at each O, or a hydride beside each metal atom, relaxed, undid that and relaxed again, and kept forms that were over 0.04 eV lower with no O–O or metal–metal bond. A wider search can still find lower ones. A sputtered or ALD film isn't made so, and its structure may differ.", "known_errors": "A random sample of defects was repeated, across some tens of amorphous oxides of In or Sn with various other cations. At the same structures, 34 r²SCAN levels differed in VASP by 0.03 eV, and 70 formation energies by 0.05 (root mean squares; 2 and 4% of the gap). From each method's conduction edge, 136 levels lay on average 0.53 eV higher in r²SCAN than in the RPA with G₀W₀'s edge, and 0.38 higher in HSE06 (20 and 14% of G₀W₀'s gap). DD-PBE0's and HISS's differed from the RPA's by 2 and 4% of it (root mean squares), though their gaps are 19 and 23% wider. None of those was a one-electron level, or that of a hydroxyl's own search. The following tests are of the same methods in amorphous In–Ga–Zn oxides, and not in this film. At 34 sites r²SCAN's search was repeated with twice the effort and another seed. Of their 60 forms, 49 kept their energy within 0.05 eV. Seven came out lower, by up to 0.4 eV (about 30% of r²SCAN's gap), and four higher, by up to 0.75. Forms in five compositions were relaxed again in cells eight times as large, in r²SCAN at the lower cutoff and with no new search. Some bare vacancies then gave their electrons to the band, and fell by 0.4 to 1.5 eV (30% of r²SCAN's gap or more), so the small cell can hold forms that a film wouldn't. They were all three neutral ones whose filled level lay within 0.3 eV of the conduction edge, three of 13 from there to 0.7, and seven of nine at +1 within 0.6, but none of 13 deeper forms. With electrons kept at the defect, 39 levels moved by 0.05 eV (root mean square; 4% of that gap), and 81 formation energies by 0.06, but 20 others, in which more than five atoms move over 0.5 Å, by 0.18 (15%). Where the ionised vacancy barely stays at its site, how far it settles depends on the search. ", "lab_check": "Nothing that this method gives for defects in this film has been checked against measurements. Against six measured amorphous oxides with Sn or Mg, HSE06's gaps were on average 31% too narrow, and HISS's and DD-PBE0's 12 and 15% off (root mean squares). What follows is of the same method in oxides of In, Ga and Zn alone. We found no measured thermodynamic level or formation energy of this defect in an amorphous film, so those and their trends with composition are unchecked. In crystalline ZnO, each method makes the vacancy deep, with no stable +1 charge, as is observed. Its filled level's depth there was 32% (1.0 eV) less than its absorption peak's energy in HSE06, which misses our bar of 0.8 eV, and 9 to 11% less in DD-PBE0 and HISS. With no bar set, 53 neutral vacancies' filled levels in amorphous InGaZnO₄ were compared with the mean optical depths of states in two sorts of transistor, which were put down to vacancies only by comparison with DFT. On average HSE06's were 17 and 31% too shallow, DD-PBE0's 36 and 13% too deep, and HISS's within 15%. HSE06's gap of amorphous InGaZnO₄ is 21% under measured ones, and DD-PBE0's and HISS's are 8 to 9% over.", "cell": {"atoms": "In20 Ga10 Sn10 Zn20 O85", "side_Å": 12.18, "film's_density_g/cm³": 6.36}, "site": "cell 4, site 119 (In2GaZn), an O that was chosen at random, apart from its cell's others", "that_O_in_the_perfect_film": {"its_metals_(and_how_many_O_each_has)": "Ga at 1.83 Å (4 O), Zn at 1.97 Å (5 O), In at 2.14 Å (6 O), In at 2.49 Å (6 O)", "Bader_charge_e": -1.3, "electron's_potential_energy_over_the_mean_at_O_eV": 0.25, "atoms_within_3.5_Å_xyz": "O 0.00 0.00 0.00; Ga 0.19 0.15 -1.82; Zn 0.77 -1.64 0.75; In -1.93 0.10 0.93; In 0.98 2.27 0.28; O 1.39 1.20 1.99; O 0.63 1.98 -1.73; O -1.40 2.22 0.78; O -0.52 -1.52 2.33; O -2.51 -1.09 -0.74; O 1.31 -1.18 -2.25; O -0.31 -3.16 -0.16; O -1.22 0.48 -2.96; O 2.32 -2.54 -0.17"}, "cell's_gap_eV": {"r²SCAN": 1.27, "HSE06": 2.37, "DD-PBE0": 3.15, "HISS": 3.29, "HSE06, relaxed": 2.43}, "calculated_static_permittivity_in_the_correction": 14.9, "charges": [{"charge": "+2", "starting_structures": "28, of which 2 went to another place or bonding", "film's_change": {"furthest_move": "Zn by 1.39 Å", "move_over_0.5_Å": "2 Zn, 1 Ga, 2 In and 1 O", "bonds_broken": "2 In–O and 4 Zn–O", "bonds_made": "4 In–O, 1 Ga–O and 3 Zn–O"}, "atoms_within_3.5_Å_xyz": "O 1.08 0.58 1.55; Zn 0.88 -1.53 0.95; In 1.43 2.11 0.14; O -2.35 -0.95 -0.68; O 0.86 1.84 -1.83; O -1.57 2.17 0.67; In -2.60 0.40 0.91; O 1.17 -1.11 -2.37; O -0.46 -1.65 2.40; O -0.24 -3.03 -0.02; Ga 0.58 0.45 -3.03; O 2.34 -2.28 -0.17; Zn 2.92 -0.83 -1.36; O 3.30 0.61 0.12; O -1.28 0.60 -3.15; In 0.18 0.13 3.49", "formation_energy_eV": {"r²SCAN": 2.23, "HSE06": 2.48, "DD-PBE0": 3.2, "HISS": 3.68, "HSE06, relaxed": 2.55}, "of_which_the_images'_correction_in_r²SCAN_eV": 0.34}, {"charge": "+1", "starting_structures": "3, of which 3 gave electrons to the conduction band", "no_form": "r²SCAN found none here, and the hybrids weren't tried."}, {"charge": "0", "starting_structures": "36, of which 9 gave electrons to the conduction band", "trapped_electrons": {"of_the_highest_filled_level": "Ga with 3 O has 20% (and gains 0.67 e), Zn with 3 O has 11% (and gains 0.24 e), In with 5 O has 7% (and gains 0.24 e)", "closest_of_those_metals": "Ga–Zn at 2.67 Å, against 3.19 in the perfect film"}, "film's_change": {"furthest_move": "O by 0.39 Å"}, "atoms_within_3.5_Å_xyz": "Ga 0.05 0.06 -1.52; Zn 0.63 -1.51 0.56; In -1.86 0.04 0.92; O 1.27 0.95 1.72; O 0.66 1.87 -1.62; O -1.33 2.19 0.76; In 1.08 2.44 0.29; O -0.50 -1.49 2.24; O 1.27 -1.14 -2.21; O -2.57 -1.12 -0.74; O -0.34 -3.12 -0.24; O -1.22 0.45 -2.88; O 2.24 -2.47 -0.14; Zn 3.11 -1.03 -1.20", "trapped_electrons'_Kohn–Sham_level_eV": {"r²SCAN": -0.33, "HSE06": -0.83, "DD-PBE0": -1.54, "HISS": -1.29, "HSE06, relaxed": -0.97}, "formation_energy_eV": {"r²SCAN": 3.8, "HSE06": 3.59, "DD-PBE0": 3.63, "HISS": 4.1, "HSE06, relaxed": 3.59}}], "level_(+2/0)_from_the_conduction_edge_eV": {"r²SCAN": 0.79, "HSE06": 0.55, "DD-PBE0": 0.22, "HISS": 0.21, "HSE06, relaxed": 0.52}, "stable_charge_at_the_conduction_edge,_before_any_hop": {"r²SCAN": "+2", "HSE06": "+2", "DD-PBE0": "+2", "HISS": "+2", "HSE06, relaxed": "+2"}, "those_methods_agree_on_it": true, "repeats": [{"method": "Exact exchange with RPA correlation in our DFT code, on r²SCAN's orbitals, with a screening cutoff of 200 eV and at the same k-point and structures. The program warns of so coarse a mesh, but in one InGaZnO₄ cell a 2×2×2 one moved a level and two barriers by under 0.01 eV (about 1% of a barrier). The gap and the edge are G₀W₀'s, on r²SCAN, with a 2×2×2 mesh and a screening cutoff of 100 eV, and the images' correction is r²SCAN's.", "cell's_gap_eV": 2.68, "level_(+2/0)_from_the_conduction_edge_eV": 0.25}], "notes": ["At charge +2, the film doesn't go back once the defect is undone, but in r²SCAN stays 0.13 eV over where it began.", "At charge 0, r²SCAN's search found a way under 0.2 eV high on which it gives electrons to the conduction band."], "note_on_the_runs": "A run of rough relaxations has up to four, with the time of all and the steps of the longest.", "run_times": ["rough r²SCAN relaxations of a search, in our DFT code, 28 runs (144 to 145 atoms): 82 to 1,844 s each on 4 vCPUs (AMD EPYC, Intel Xeon).", "relaxations with a learned potential, and not DFT, 2 runs (144 atoms): 5 to 6 s each on one shared H100.", "r²SCAN relaxation and single point, in our DFT code, 4 runs (144 to 145 atoms): 264 to 536 s each on 8 vCPUs (Intel Xeon).", "single points in HSE06, DD-PBE0, HISS, with the search for lower states, in our DFT code, 3 runs (144 to 145 atoms): 36 to 96 s each on one H100.", "HSE06 relaxation and single point, in our DFT code, 3 runs (144 to 145 atoms): 28 to 33 s each on one H100.", "the molecule O₂ in each method, in our DFT code (2 atoms): 82 s on one H200.", "r²SCAN force constants by finite differences, in our DFT code (145 atoms): 167 s on 8 vCPUs (AMD EPYC).", "single point with r²SCAN, then GW, in our DFT code (145 atoms): 38 s on one H100.", "single point with r²SCAN, then the RPA, in our DFT code, 2 runs (144 atoms): 66 to 71 s each on one H100.", "single points in r²SCAN, HSE06, DD-PBE0, HISS, with the search for lower states, in our DFT code (145 atoms): 113 s on one H100.", "single points in HSE06, with the search for lower states, in our DFT code (145 atoms): 35 s on one H100."]}